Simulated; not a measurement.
{"property": "migration barrier, by several methods", "host": "ZnSe", "host_structure": "zinc-blende", "defect": "interstitial Zr", "charge": 2, "unpaired_electrons": 2, "definition": "The highest point of the lowest path that was found on which the guest can travel without end in at least one direction, counted from the defect's lowest form (a form is a relaxed local minimum), at a fixed charge and spin. As for diffusion in equilibrium, the path needn't pass through that form, though a guest that starts there has to get out of it first. The guest may take a host atom's site while that atom stays beside it (within 3.3 Å for the lowest form, unless the path has a lower one, and about 4.7 Å on the way, or 0.3 Å more in the larger cell). It leaves out the energy to form the defect, and any trapping at others. That path is r²SCAN's, for travel in all three dimensions. A rough first look in r²SCAN tried the charges +4, +3, +2, +1 and 0. This one was taken as the lowest of those over part of the gap. It needn't be the stable one at a given Fermi level.", "in_every_method": "The structures are r²SCAN's, in fixed supercells on the host's r²SCAN lattice, and the other methods' values are at those. A method shares the doubts of those that it builds on. There is no zero-point, thermal or spin–orbit term, and the two functionals have no added dispersion term. The number of unpaired electrons is held. A charged cell has a uniform background, and no correction, which would nearly cancel in a barrier.", "check_against_measurements": "Only the two functionals were set against measurements of anything like this defect. The search can miss a lower form or path, which no later method would mend, and a measured barrier can include trapping or be along a harder direction.", "methods": [{"method": "r²SCAN", "program": "dft", "how": "Plane-wave PAW DFT, on the host's r²SCAN lattice, with the supercell fixed and all atoms free. Forms were relaxed from many starts and joined by climbing-image elastic bands, in r²SCAN at 420 eV, in 64 sites with 2×2×2 k-points. The search then went on from its low forms and hops in 128 sites with one mean-value k-point. In all it took 134 relaxations and 76 bands in r²SCAN. r²SCAN's barrier is from single points on the deciding structures, at 520 eV with 2×2×2 k-points. Those runs were made earlier, and aren't among the times below.", "known_error": "It missed 10 loosely measured barriers of interstitials, most in nitrides, by 0.43 eV on average (at worst 1.15 too low).", "doubts": ["Some of these results are doubtful; see the notes after them."], "barrier_eV": 1.31, "notes_on_the_results": {"doubts": ["The search reached its limit of time before it had tried every likely hop, so a lower path is likelier than usual.", "If the spin changes on the way, to 0 unpaired electrons, the barrier in r²SCAN could be as low as 0.74 eV. The crossing between the spins wasn't calculated.", "If the spin changes on the way, to 0 unpaired electrons, the barrier in HSE06 could be as low as 0.90 eV. The crossing between the spins wasn't calculated. That was in the earlier runs, in which HSE06 also relaxed the structures."]}}, {"method": "HSE06", "program": "dft", "how": "r²SCAN's value, plus the change from r²SCAN to HSE06 in self-consistent single points, in 64 sites at 520 eV with 2×2×2 k-points.", "known_error": "With its own structures it did about as well as r²SCAN on those.", "barrier_eV": 1.47}, {"method": "RPA+ on r²SCAN's orbitals", "program": "dft", "how": "r²SCAN's value, plus the change from r²SCAN to exact exchange with random-phase correlation and a local short-range correction, evaluated once on r²SCAN's orbitals. That is for the whole cell of 64 sites at 500 eV, without the cores' correlation, at the one k-point (½, ½, 0).", "known_error": "It wasn't checked on this sort of defect, and was no nearer than r²SCAN to other guests' measured barriers. Another k-point moved its change by up to 0.24 eV in a test with a small gap, and by 0.03 or less in four others.", "barrier_eV": 1.44, "each_run_with_its_scf": ["41.9 minutes on 60 vCPUs, with 34 GiB", "47.2 minutes on 60 vCPUs, with 34 GiB"]}, {"method": "RPA+ on HSE06's orbitals", "program": "dft", "how": "HSE06's value, plus the change from HSE06 to exact exchange with random-phase correlation and a local short-range correction, evaluated once on HSE06's orbitals. That is for the whole cell of 64 sites at 500 eV, without the cores' correlation, at the one k-point (½, ½, 0).", "known_error": "It wasn't checked on this sort of defect, and was no nearer than r²SCAN to other guests' measured barriers. Other k-points moved its change by up to 0.05 eV in five hops in Si and Ge.", "barrier_eV": 1.44, "each_run_with_its_scf": ["40.4 minutes on 60 vCPUs, with 49 GiB", "64.7 minutes on 60 vCPUs, with 49 GiB"]}, {"method": "CCSD(T) embedded in RPA+", "program": "dft", "how": "The value in RPA+ on HSE06's orbitals, plus the change when coupled cluster with singles, doubles and perturbative triples replaces it for a region around the defect, in the same cell and at the same k-point. It keeps about 8 to 11 virtual natural orbitals for each occupied one, with an MP2 correction for more. The rest of the crystal stays in RPA+.", "known_error": "It wasn't checked on this sort of defect, and was no nearer than r²SCAN to other guests' measured barriers. A larger region or more virtual orbitals moved it by up to 0.03 eV in five simple closed-shell hops.", "why_null": "It wasn't run, since a region of whole shells, with all the nearest neighbours of the atoms that change, would have over about 33 occupied orbitals, the limit that was set for these machines' memory.", "barrier_eV": null}], "structures": {"about": "r²SCAN's places in the smaller cell, in Å, of the atoms near the change, at the minimum and then at the saddle, where like atoms are paired by nearness. The saddle needn't lie beside the minimum, so the arrows needn't show a single hop, and an atom's periodic image may be nearer to the guest than the place that is shown.", "unit_cell_ang": [[5.666, 0.0, 0.0], [0.0, 5.666, 0.0], [0.0, 0.0, 5.666]], "supercell_ang": [[0.0, -11.332, 0.0], [-11.332, 0.0, 0.0], [0.0, 0.0, -11.332]], "atoms": ["Zr 0.00 0.00 0.00 → 0.81 -0.71 -0.99", "Zn 1.52 -1.60 -1.61 → 0.59 -2.13 -3.32", "Se 2.92 -2.91 -2.91 → 2.87 -2.82 -2.76", "Se 0.00 -2.81 -5.67 → 0.01 -2.84 -5.62", "Se 0.00 -2.87 0.02 → -0.08 -2.94 0.11", "Se -0.01 0.02 -2.88 → -0.30 0.31 -3.15", "Se 2.80 0.04 0.04 → 3.01 0.11 0.09", "Zn 1.39 -4.27 -4.27 → 1.61 -4.45 -4.21", "Zn -1.46 -1.44 -4.28 → -1.75 -1.42 -4.45", "Zn -1.62 -1.61 1.53 → -1.44 -1.43 1.48", "Zn -1.62 1.53 -1.61 → -1.65 1.57 -1.37", "Se 0.03 0.04 2.80 → 0.01 0.00 2.85", "Se 0.03 2.80 0.03 → 0.02 2.75 -0.01", "Zn 1.64 1.64 1.64 → 1.48 1.44 1.52", "Se -2.88 0.02 0.01 → -2.85 -0.02 0.01"]}, "run_times": ["r²SCAN single point, in the DFT code, 2 runs (65 atoms): 82 to 87 s each on 16 vCPUs (AMD EPYC).", "HSE06 single point, in the DFT code, 2 runs (65 atoms): 716 to 732 s each on 16 vCPUs (AMD EPYC, Intel Xeon).", "RPA+ single point on r²SCAN's orbitals, in the DFT code, 2 runs (65 atoms): 2,516 to 2,834 s each on 60 vCPUs (AMD EPYC, Intel Xeon).", "RPA+ single point on HSE06's orbitals, in the DFT code, 2 runs (65 atoms): 2,427 to 3,884 s each on 60 vCPUs (AMD EPYC, Intel Xeon)."]}